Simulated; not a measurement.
{"formula": "Bi4Ge3O12", "space_group": "I-43d", "property": "the elastic constants, and the bulk, shear and Young's moduli", "method": {"name": "small strains, starting from the crystal as relaxed in LDA", "program": "our DFT code", "run_in": "LDA", "as_run": ["Our DFT code strained the relaxed crystal, in LDA."], "in_general": "The cell is strained slightly along each independent direction, its atoms are relaxed, and the elastic constants are read from the stresses, in the ground state's own method and magnetic order. The moduli are Hill's means for a dense polycrystal at 0 K. They say how a perfect crystal gives at first, and nothing of when it yields or breaks. Our DFT code, VASP or ABINIT gives the forces and stresses, and our own scripts fit the constants to them. Outside our DFT code they also relax the atoms, and they correct VASP's stress for its cutoff."}, "notes": ["Our DFT code strained the relaxed crystal, in LDA."], "values": {"bulk_modulus_in_GPa": 65, "shear_modulus_in_GPa": 46, "Young's_modulus_in_GPa": 113}, "structure": {"cell": {"a": 10.359}, "sites": [["Bi", "16c", 0.0831, 0.0831, 0.0831], ["Ge", "12a", 0.375, 0, 0.25], ["O", "48e", 0.0396, 0.1258, 0.6766]], "relaxed_in": "LDA", "starting_structure": "a measured one from the Crystallography Open Database"}, "notes_on_the_results": {"notes": ["Elastic constants in GPa (atoms relaxed under strains of about 1%): C₁₁ = 133, C₁₂ = 31.8, C₄₄ = 43.9.", "A polycrystal, by Hill's mean: bulk modulus 65.4 GPa, shear modulus 46.4 GPa, Young's modulus 113 GPa, Poisson's ratio 0.21."]}, "run_times": {"this_calculation": ["Our DFT code, LDA relaxation in a fixed cell for the elastic constants, 3 runs (38 atoms, 32 k-points): from 7 s (1 step) to 4.1 min (7 steps) on 16 vCPUs, summing to 5.0 min."]}}